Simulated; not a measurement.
{"material": "amorphous SiO₂/largely crystalline HfO₂ with an oxide layer of 50% Ga and 50% V", "family": "dipole layers between amorphous silica and largely crystalline hafnia", "design": {"dopant": "V", "codopant": "Ga", "share": 50}, "added_cations_1e14_per_cm2": {"Ga": 3.63, "V": 3.63}, "method": "Learned potentials made this structure. NEP89 quenched the two films, and PET-MAD relaxed them, and then, with every mass set to 25 u, melted the middle of the stack at 5000 K, held it at 3200 K for 4.5 ps, cooled it to 1400 K in 9 ps and then to 100 K, and relaxed it. r²SCAN at 500 eV (PAW, Γ point, dipole correction) then relaxed it for up to 12 steps, towards 0.12 eV/Å. Atoms tagged 0 stayed where the potentials put them, and those tagged 2 moved as one body. The undoped stacks' and crystalline oxides' values were calculated beforehand in the DFT code, with the same PAW files. A threshold shift is the vacuum step of a blank, which is the same stack with a layer of HfO₂, less this stack's.", "check_against_measurements": "This method missed its check: for six elements, differences between mean shifts were 0.32 V off, where 0.25 was allowed and predicting no change gives 0.44. That supports a large change's direction, and not its size. The other quantities are unchecked. No measured shift was compared for Ga. No measured shift was compared for V.", "limits": "There is no silicon channel, gate metal or fixed charge, and the layer was put at the interface by hand. The potentials have no explicit long-range electrostatics. PET-MAD's energies favour large dipoles more than r²SCAN's do, so it probably exaggerates differences between layers. The slab's free faces can set its gap. The melt's height is fixed by an assumed volume for each oxide, which the added thickness mostly repeats.", "note": "This is one small glass. Its step scatters from glass to glass by 0.6 to 1.2 V, depending on the layer, so only the mean of many is a prediction. A state's shares are as the DFT code divides it among the atoms, and another division would give other shares.", "zero_of_the_shifts": "The blank only adds HfO₂ to HfO₂, which should shift nothing, yet its vacuum step lies 0.26 ± 0.05 V from that of the stack with no layer, for an unknown cause. So the zero of these shifts is unsure by about that much, and those from the blank were mostly more negative than the measured ones. This layer's mean shift is negative from the blank and positive from the stack with no layer, so the calculation doesn't show which way it moves a threshold.", "threshold_shift_of_all_cells_V": {"mean": -0.063, "standard_error": 0.073, "cells": 124, "mean_from_the_stack_with_no_layer": 0.216}, "r2SCAN": {"vacuum_step_hafnia_less_silica_eV": -1.167, "slab_gap_eV": 1.945, "highest_filled_state_shares": {"O": 0.95, "Si": 0.0, "Hf": 0.05, "Ga": 0.0, "V": 0.0}, "lowest_empty_state_shares": {"O": 0.25, "Si": 0.0, "Hf": 0.01, "Ga": 0.02, "V": 0.72}, "threshold_shift_V": 0.42, "largest_force_left_eV_per_angstrom": 0.294, "dopants": {"Ga": {"effective_coordination_number": 4.47, "oxygen_bond_angstrom": 1.897, "share_of_its_oxygens_on_Si": 0.08, "share_of_its_oxygens_on_Hf": 0.46}, "V": {"effective_coordination_number": 3.69, "oxygen_bond_angstrom": 1.711, "share_of_its_oxygens_on_Si": 0.07, "share_of_its_oxygens_on_Hf": 0.47}}, "Si_O_Si_bridges": 45, "oxygens_on_one_Si": 6, "O_O_bonds": 0}, "structure_from_the_learned_potentials": {"cell_angstrom": [10.5, 10.5, 29.0], "elements": "O Si Si O Si Si O O O O O O O O Si Si O Si O O Si O Si O O O O O O O O O Si Si Si Si O Si O O O O O O O O O Si Si Si O O Si O Si Si Si O O Si O Si O O O O O O O O Si O O O O Hf O Hf Hf O O Hf O O Hf O O O O O O O O O Hf O O O O Hf Hf O Hf Hf Hf O O Hf O Hf O O Hf Hf Hf O Hf O Hf Hf O Hf O O O O O O O O O O O O Hf O O Hf O O Hf Hf O O Ga O Ga V O V O O O O O O O Ga O Ga V O O O O O O V", "tags": "001111010100100111101010100001111000001110011111100001000101111000001001212112212111211222221112121212211222212222211212111111122121111222211212111111111111111111111111", "positions_angstrom": [[3.792, 8.636, 7.555], [7.759, 6.128, 5.822], [9.88, 1.216, 9.377], [5.586, 9.467, 12.181], [0.095, 8.692, 8.853], [2.201, 9.445, 10.808], [2.529, 9.743, 5.626], [4.112, 5.173, 9.796], [0.84, 8.974, 7.429], [9.652, 7.371, 8.877], [9.82, 1.981, 7.958], [0.315, 0.647, 5.938], [1.195, 8.48, 10.015], [5.934, 2.507, 5.532], [5.158, 8.145, 8.296], [6.824, 10.295, 11.504], [8.169, 3.503, 11.786], [3.238, 0.977, 8.948], [5.187, 4.524, 14.969], [5.305, 6.587, 7.914], [1.743, 1.796, 11.088], [7.894, 6.068, 7.433], [4.876, 5.359, 11.244], [7.062, 10.428, 5.486], [6.62, 2.954, 9.626], [6.581, 5.103, 5.374], [7.075, 1.338, 7.684], [5.059, 8.904, 5.249], [7.426, 7.683, 5.413], [5.145, 8.319, 9.876], [3.149, 8.601, 11.796], [6.289, 0.416, 10.105], [7.495, 4.083, 10.42], [0.003, 4.905, 5.961], [1.467, 10.311, 6.711], [2.9, 5.617, 5.755], [6.392, 8.9, 7.554], [5.436, 4.038, 5.839], [4.234, 4.447, 12.436], [4.909, 6.824, 11.924], [8.828, 1.375, 10.609], [0.161, 3.307, 5.808], [8.515, 2.015, 5.635], [6.434, 5.149, 10.94], [1.576, 0.229, 11.581], [0.609, 2.031, 9.996], [3.066, 2.044, 10.17], [8.561, 1.977, 12.11], [6.124, 1.551, 8.956], [7.073, 1.446, 6.066], [10.377, 5.223, 7.56], [4.625, 1.343, 8.263], [3.629, 8.592, 5.919], [8.657, 4.861, 9.582], [6.535, 8.962, 5.915], [9.963, 1.967, 6.338], [4.356, 5.309, 8.179], [2.65, 3.837, 14.552], [9.2, 5.596, 5.24], [3.849, 4.758, 14.001], [3.219, 10.062, 9.709], [4.708, 8.324, 11.436], [9.862, 10.115, 9.145], [1.372, 5.433, 5.287], [4.016, 4.548, 5.168], [2.956, 5.472, 7.381], [5.168, 4.098, 7.455], [2.117, 0.875, 7.785], [9.553, 1.903, 13.412], [3.246, 7.139, 5.348], [9.157, 5.873, 8.413], [7.277, 1.014, 12.544], [4.246, 7.406, 23.832], [5.81, 4.252, 17.557], [0.748, 10.221, 23.787], [5.895, 10.19, 19.604], [4.28, 9.121, 20.28], [0.748, 3.601, 22.297], [4.248, 8.852, 22.31], [4.271, 0.422, 18.505], [6.0, 5.016, 21.815], [2.432, 3.172, 19.45], [7.44, 6.08, 19.084], [6.407, 9.052, 17.954], [4.247, 3.6, 22.299], [2.38, 2.408, 17.524], [1.659, 10.128, 17.653], [6.0, 10.266, 21.825], [0.747, 4.966, 23.772], [7.745, 10.22, 23.786], [7.75, 4.967, 23.772], [2.498, 5.014, 21.816], [7.803, 3.813, 20.176], [9.116, 7.634, 16.771], [2.528, 10.009, 19.682], [7.745, 2.162, 23.828], [7.318, 1.053, 19.626], [7.745, 7.407, 23.83], [6.506, 7.394, 15.78], [5.996, 6.262, 23.402], [0.466, 8.266, 17.992], [4.245, 2.16, 23.83], [0.748, 8.854, 22.312], [0.595, 1.357, 17.285], [3.546, 0.836, 16.648], [2.498, 2.486, 22.015], [9.498, 7.74, 22.02], [7.747, 8.853, 22.311], [9.496, 10.266, 21.83], [8.036, 7.867, 18.496], [5.996, 7.739, 22.019], [2.497, 10.267, 21.828], [9.496, 6.261, 23.402], [9.496, 1.019, 23.411], [2.497, 6.262, 23.402], [0.721, 9.207, 20.104], [9.445, 4.982, 19.649], [0.747, 2.162, 23.827], [9.117, 0.298, 19.82], [5.997, 1.015, 23.409], [7.573, 5.124, 15.864], [3.101, 7.693, 15.536], [0.018, 8.14, 12.346], [5.028, 1.769, 15.951], [0.647, 3.92, 20.121], [2.44, 7.85, 18.765], [4.195, 9.409, 15.849], [9.496, 2.487, 22.016], [4.251, 10.218, 23.784], [4.149, 6.63, 16.89], [4.248, 4.966, 23.772], [1.851, 1.342, 19.773], [9.888, 5.254, 15.129], [9.902, 1.732, 18.728], [1.226, 2.532, 14.258], [9.498, 5.014, 21.814], [5.995, 2.487, 22.016], [7.746, 3.602, 22.298], [2.498, 7.74, 22.02], [4.327, 3.511, 20.108], [6.045, 4.615, 19.589], [2.497, 1.017, 23.41], [7.7, 9.014, 20.184], [0.747, 7.407, 23.831], [5.808, 5.744, 16.307], [9.601, 0.523, 16.043], [6.169, 3.133, 15.986], [9.032, 8.544, 12.73], [9.395, 9.54, 18.295], [9.165, 4.088, 16.055], [9.96, 6.88, 19.138], [8.318, 7.252, 13.61], [7.074, 10.423, 15.36], [9.133, 9.897, 13.843], [1.615, 2.733, 12.342], [3.443, 6.324, 14.21], [0.034, 2.872, 15.887], [8.43, 6.734, 15.34], [8.034, 9.21, 11.376], [6.03, 9.129, 16.142], [8.5, 0.704, 14.846], [7.897, 2.601, 15.532], [1.36, 7.675, 16.256], [2.476, 5.096, 18.484], [4.722, 6.257, 19.559], [9.412, 4.391, 17.699], [1.956, 1.037, 15.285], [3.408, 6.454, 18.555]]}, "structure_after_r2SCAN": {"cell_angstrom": [10.5, 10.5, 29.0], "elements": "O Si Si O Si Si O O O O O O O O Si Si O Si O O Si O Si O O O O O O O O O Si Si Si Si O Si O O O O O O O O O Si Si Si O O Si O Si Si Si O O Si O Si O O O O O O O O Si O O O O Hf O Hf Hf O O Hf O O Hf O O O O O O O O O Hf O O O O Hf Hf O Hf Hf Hf O O Hf O Hf O O Hf Hf Hf O Hf O Hf Hf O Hf O O O O O O O O O O O O Hf O O Hf O O Hf Hf O O Ga O Ga V O V O O O O O O O Ga O Ga V O O O O O O V", "tags": "001111010100100111101010100001111000001110011111100001000101111000001001212112212111211222221112121212211222212222211212111111122121111222211212111111111111111111111111", "positions_angstrom": [[3.792, 8.636, 7.555], [7.759, 6.128, 5.822], [9.754, 1.06, 9.281], [5.51, 9.436, 12.159], [-0.005, 8.736, 8.814], [2.193, 9.512, 10.854], [2.529, 9.743, 5.626], [4.049, 5.205, 9.769], [0.84, 8.974, 7.429], [9.686, 7.337, 8.901], [9.82, 1.981, 7.958], [0.315, 0.647, 5.938], [0.992, 8.788, 10.083], [5.934, 2.507, 5.532], [5.158, 8.145, 8.296], [6.74, 10.257, 11.457], [8.093, 3.5, 11.774], [3.219, 1.008, 8.951], [4.718, 4.576, 14.772], [5.305, 6.587, 7.914], [1.714, 1.714, 11.079], [7.894, 6.068, 7.433], [4.772, 5.341, 11.227], [7.062, 10.428, 5.486], [6.583, 2.956, 9.61], [6.581, 5.103, 5.374], [7.075, 1.338, 7.684], [5.059, 8.904, 5.249], [7.426, 7.683, 5.413], [5.133, 8.285, 9.878], [3.076, 8.481, 11.713], [6.238, 0.392, 10.062], [7.437, 4.096, 10.407], [0.003, 4.905, 5.961], [1.467, 10.311, 6.711], [2.9, 5.617, 5.755], [6.392, 8.9, 7.554], [5.436, 4.038, 5.839], [3.946, 4.431, 12.285], [4.879, 6.785, 11.955], [8.778, 1.437, 10.518], [0.161, 3.307, 5.808], [8.515, 2.015, 5.635], [6.332, 5.102, 10.954], [1.867, 0.261, 11.844], [0.68, 1.318, 9.931], [2.994, 2.117, 10.139], [8.456, 1.958, 12.03], [6.11, 1.552, 8.941], [7.073, 1.446, 6.066], [10.377, 5.223, 7.56], [4.625, 1.343, 8.263], [3.629, 8.592, 5.919], [8.606, 4.886, 9.589], [6.535, 8.962, 5.915], [9.963, 1.967, 6.338], [4.356, 5.309, 8.179], [2.245, 3.805, 14.329], [9.2, 5.596, 5.24], [3.407, 4.765, 13.797], [3.216, 10.104, 9.745], [4.658, 8.267, 11.421], [9.496, 10.015, 8.895], [1.372, 5.433, 5.287], [4.016, 4.548, 5.168], [2.956, 5.472, 7.381], [5.168, 4.098, 7.455], [2.117, 0.875, 7.785], [9.419, 1.812, 13.326], [3.246, 7.139, 5.348], [9.157, 5.873, 8.413], [7.162, 1.011, 12.458], [3.691, 7.366, 23.596], [5.32, 4.322, 17.356], [0.194, 10.18, 23.552], [5.378, 10.091, 19.363], [3.723, 9.074, 20.042], [0.193, 3.561, 22.062], [3.694, 8.812, 22.074], [3.812, 0.354, 18.243], [5.445, 4.976, 21.58], [1.949, 3.236, 19.216], [6.964, 6.033, 18.957], [5.87, 8.9, 17.732], [3.692, 3.56, 22.064], [2.079, 2.44, 17.289], [1.133, 10.023, 17.448], [5.445, 10.226, 21.59], [0.192, 4.926, 23.537], [7.191, 10.18, 23.551], [7.195, 4.927, 23.537], [1.943, 4.974, 21.581], [7.256, 3.747, 19.946], [8.637, 7.487, 16.554], [1.987, 9.955, 19.434], [7.19, 2.122, 23.592], [6.801, 0.939, 19.347], [7.19, 7.367, 23.595], [6.094, 7.307, 15.532], [5.442, 6.222, 23.167], [-0.064, 8.196, 17.697], [3.691, 2.12, 23.595], [0.193, 8.814, 22.077], [0.294, 1.344, 17.24], [3.27, 0.924, 16.381], [1.944, 2.446, 21.779], [8.943, 7.699, 21.785], [7.193, 8.813, 22.076], [8.942, 10.226, 21.595], [7.537, 7.791, 18.276], [5.442, 7.699, 21.784], [1.942, 10.227, 21.592], [8.942, 6.221, 23.167], [8.941, 0.979, 23.176], [1.942, 6.222, 23.167], [0.162, 9.216, 19.88], [8.91, 4.948, 19.444], [0.193, 2.122, 23.591], [8.604, 0.199, 19.564], [5.442, 0.975, 23.174], [7.084, 4.911, 15.59], [2.599, 7.775, 15.166], [-0.08, 8.142, 12.487], [4.77, 1.866, 15.744], [0.122, 3.887, 19.877], [1.886, 7.796, 18.566], [3.803, 9.43, 15.557], [8.942, 2.447, 21.781], [3.697, 10.178, 23.548], [3.621, 6.724, 16.582], [3.694, 4.926, 23.537], [1.339, 1.342, 19.343], [9.455, 5.201, 14.951], [9.393, 1.64, 18.516], [0.866, 2.435, 14.077], [8.944, 4.974, 21.579], [5.441, 2.447, 21.78], [7.192, 3.561, 22.062], [1.943, 7.7, 21.784], [3.81, 3.504, 19.892], [5.53, 4.606, 19.377], [1.943, 0.977, 23.174], [7.168, 8.923, 19.958], [0.193, 7.366, 23.596], [5.27, 5.763, 16.112], [9.251, 0.496, 15.984], [5.89, 3.269, 15.712], [8.879, 8.498, 12.711], [8.85, 9.426, 18.046], [8.826, 3.967, 15.851], [9.476, 6.812, 18.911], [8.025, 7.195, 13.432], [6.735, 10.353, 15.306], [8.816, 9.827, 13.814], [1.222, 2.765, 12.13], [2.937, 6.319, 13.942], [-0.265, 2.847, 15.763], [7.956, 6.57, 15.125], [7.987, 9.222, 11.304], [5.594, 9.044, 15.913], [8.143, 0.662, 14.81], [7.597, 2.494, 15.277], [0.917, 7.709, 15.971], [1.981, 5.069, 18.162], [4.193, 6.27, 19.251], [8.901, 4.321, 17.489], [1.65, 0.976, 15.095], [2.89, 6.457, 18.237]]}, "run_times": ["melt and quench of 2 cells with the learned potential PET-MAD, 64 runs (168 atoms): 2,579 to 6,578 s each on 4 vCPUs (AMD EPYC, Intel Xeon).", "r²SCAN relaxation, 128 runs (168 atoms): 126 to 1,663 s each on 16 vCPUs (AMD EPYC, Intel Xeon).", "HSE06 single point, 4 runs (168 atoms): 616 to 1,709 s each on 16 vCPUs (AMD EPYC, Intel Xeon)."]}